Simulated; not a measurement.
{"formula": "YIr2Ga2", "space_group": "I4/mmm", "property": "plasma frequency and Fermi velocity", "method": {"name": "r²SCAN", "program": "The DFT code and BoltzTraP2 26.3.1", "known_error": "In our tests on 28 metals, its plasma frequencies missed the measured ones by 13% in the median and were mostly too high, most of all in the magnets Fe and FeSn, at 1.7 and 2.6 times the measured."}, "notes": ["BoltzTraP2 interpolated the bands from 210 irreducible k-points. The sums over the Fermi surface are at 300 K, without spin–orbit coupling. The plasma frequency is Drude's, unscreened. All electrons are taken to have one mean free path λ, which isn't calculated. Correlations that make electrons heavier are left out."], "caution": "The crystal's structure or ground state is in some doubt; see the notes after the results.", "values": {"plasma_frequency_eV": 4.82, "rms_fermi_velocity_1e5_m_per_s": 6.52, "resistivity_times_mean_free_path_1e-16_ohm_m2": 14.5, "lowest_plasma_frequency_eV": 4.14, "highest_plasma_frequency_eV": 5.96, "resistivity_times_mean_free_path_along_best_axis_1e-16_ohm_m2": 10.0, "resistivity_times_mean_free_path_along_worst_axis_1e-16_ohm_m2": 18.6}, "structure": {"cell": {"a": 4.228, "c": 9.908}, "sites": [["Y", "2a", 0, 0, 0], ["Ir", "4d", 0, 0.5, 0.25], ["Ga", "4e", 0, 0, 0.3755]], "relaxed_in": "r²SCAN", "starting_structure": "a calculated one from the Alexandria database"}, "ground_state": {"method": "r²SCAN", "program": "dft", "energy_above_hull_meV_per_atom": 16, "magnetic_order": "none"}, "notes_on_the_results": {"notes": ["The plasma frequency is 4.14 eV in the ab plane and 5.96 along c, with a root mean square of 4.82. On their own k-mesh, these sums have 0.37 states per eV and atom at the Fermi level.", "The resistivity times λ is 18.6 × 10⁻¹⁶ Ω m² in the ab plane and 10.0 along c, with a harmonic mean of 14.5.", "The remaining notes are on the crystal's structure and ground state.", "Another structure of this formula, one from OQMD in space group P4/nmm, lies 11 meV per atom below the crystal."]}, "run_times": {"this_property": ["r²SCAN single point with band energies, 3 runs (5 atoms, 512 k-points): from 10 s (bands at 89 k-points) to 14 s (bands at 320 k-points) on 4 vCPUs (Intel Xeon), summing to 38 s.", "BoltzTraP2, band interpolation and Boltzmann transport, 2 runs (5 atoms, 5 bands): 7 s (210 irreducible k-points) and 8 s (89 irreducible k-points) on 4 vCPUs (AMD EPYC).", "Together these used 3.5 vCPU-minutes."]}}